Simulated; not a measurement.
{"formula": "La2Al2Ge", "space_group": "Cmcm", "property": "magnetic ground state among collinear orders", "method": {"name": "r²SCAN", "program": "dft", "known_error": "On metals with no moment on V to Ni or in an f shell in our tests, it told rightly whether a magnet has a net moment or is an antiferromagnet in 4 of 7, gave moments to 7 of 18 that have no magnetic order, and made weak magnets' moments several times too large."}, "notes": ["The moments are spins alone, and a site's is that within a sphere whose radius is about 0.4 of its atom's shortest bond.", "A label such as La2 counts that element's sites, in the structure's order.", "The polarisation is averaged over about 0.1 eV.", "r²SCAN can give a metal moments that are too large, or that the real one lacks, and can choose the wrong order."], "caution": "Some of these results are doubtful; see the notes after them.", "values": {"magnetic_order": "ferromagnetic", "kind_of_order_is_decided_in_this_method": false, "net_moment_μB_per_formula_unit": 0.54, "magnetisation_T": 0.049, "site_moments_μB": {"La2": 0.19}, "spin_polarisation_at_fermi_level_percent": 16, "list_of_orders": [{"order": "parallel spins", "energy_meV_per_magnetic_atom": 0}, {"order": "spins opposed in all of the La2–La2 pairs at 11.35 Å", "energy_meV_per_magnetic_atom": 3.9}, {"order": "spins opposed in all of the La2–La2 pairs at 11.35 Å (0.2 μB on only half of the La)", "energy_meV_per_magnetic_atom": 8.7}, {"order": "no moments", "energy_meV_per_magnetic_atom": 56}]}, "structure": {"cell": {"a": 4.17, "b": 27.111, "c": 4.58}, "sites": [["La", "4c", 0, 0.0744, 0.25], ["La", "4c", 0, 0.705, 0.25], ["Al", "4c", 0, 0.3814, 0.25], ["Al", "4c", 0, 0.4766, 0.25], ["Ge", "4c", 0, 0.8268, 0.25]], "relaxed_in": "r²SCAN", "starting_structure": "a calculated one from the Materials Project"}, "ground_state": {"method": "r²SCAN", "program": "dft", "energy_above_hull_meV_per_atom": 2}, "notes_on_the_results": {"notes": ["By their coarse meshes of k-points, the list's energies can be several meV off.", "The magnetic order is undecided, since the lowest states are too close to rank with confidence. One of them has opposed spins and no net moment, and the values are for another.", "This is the lowest state found from ten collinear starts. The list's distances and energies, per magnetic atom, are from rougher runs with fewer k-points, on the structure relaxed from parallel spins. With the full k-points, and relaxed only where that promised a gain, the best other state lies 2.3 meV per magnetic atom higher. The atoms that count as magnetic here are half of the La."]}}